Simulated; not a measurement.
{"property": "XPS core-level shifts at a defect", "host": "silicon", "formula": "Si", "space_group": "Fd-3m", "defect": "In on a site of Si next to a vacancy of Si", "symbol": "In_Si–v_Si(+1)", "charge": 1, "series": ["Core-level shifts of In in silicon"], "method": "Every value is calculated by DFT, and not measured, in the plane-wave PAW program VASP 6.6.1. The cell has 216 sites, on a lattice from r²SCAN in our DFT code, with one mean-value k-point, a cutoff of 320 eV and the PAW files In_d and Si_GW. The start is the lowest state of this charge in an earlier search of many sites, shapes and spins, in r²SCAN and HSE06. Its relaxation is in the meta-GGA r²SCAN, as a closed shell. That state's bonds, charges and core levels are used to choose at most three atoms, within 5.5 Å of the defect. On that structure, r²SCAN, the screened hybrid HSE06 and the GGA PBEsol give each one's binding energy as the difference of two total energies (ΔSCF), without and with a whole core hole. Its electron leaves the cell, the valence electrons relax, and the atoms and the other core electrons are held. The hole has no spin, and there is no spin–orbit coupling. Such an energy holds a constant of the PAW file, so only its shift is given, from a reference in the same supercell. Our own code aligns each cell with the perfect one by its far atoms' core levels, and takes out the potential of a charged defect's images, as Kumagai and Oba's point charges (Phys. Rev. B 89, 195205) in the crystal's calculated static permittivity. The warm-ups start from neutral atoms' density, which in a charged cell draws a harmless warning from VASP's mixer (BRMIX).", "definitions": "A positive shift is to a higher binding energy. It's that between two peaks of one sample, with one Fermi level, in the limit of few defects. A defect that moves the Fermi level also moves all the peaks together, which isn't counted. A charged defect's own potential is counted, with no screening by free carriers or by a nearby defect of the other sign. The initial-state part is from the Kohn–Sham core level in the ground state, and the screening part is the rest, which is negative where the electrons screen the hole better than at the reference. The final state is the one that an SCF with a closed shell reached, and there are no satellites, widths or intensities. Few atoms lie beside a dilute defect, so a shift doesn't show that its peak could be seen. A small v is a vacancy.", "lab_check": "This method missed its lab check, whose mark was a mean miss of 25%. On 36 shifts of a host's atom with one or two known bonds changed, r²SCAN's mean miss was 0.63 eV, or 56% of the measured shifts' mean size (59% in HSE06 and 52% in PBEsol). Of the 34 that were measured at 0.3 eV or more, it gave 33 the right sign and 1 almost no shift, but it gave the smaller shift of Si–H in silicon the wrong sign. All are lines of O, C, Si, Ge or As, so no metal's line was checked, and none was measured at a lone defect in a bulk crystal. They are of the same bond at a surface, at an interface or in a film, where its strain, screening and charge differ. Our shift was too large in 13 of the 14 where our defect was charged (mostly O–H), and too small in 15 of the 22 where it was neutral. On 6 shifts between two forms of a guest, mostly in heavily doped or implanted samples, r²SCAN's mean miss was 2.55 eV (89%), with every sign right. Most of that miss is from two shifts in SiO₂ between forms of opposite charge, which it made about 2.5 times too large.", "known_error": "In our tests in r²SCAN, a cell about twice as large moved 35 shifts at 16 charged defects by a mean 0.02 eV (1.5% of their mean size) and at most 0.08, and 12 shifts at 6 neutral ones by a mean 0.04 eV (6%) and at most 0.15, at a deep defect in silicon. A cutoff of 600 eV with harder PAW files for the light elements moved 20 shifts by a mean 0.01 eV (0.7%). Like atoms' core levels in the perfect cells differ by up to 0.04 eV, and mostly by under 0.01, so a shift of under 0.1 eV means little. Searching 61 defects again, with three times the random moves, found a lower state at 7 of their 183 stable charges (4%).", "notes": ["With one k-point, atoms that should be alike beside a deep defect in silicon can differ in their places and shifts, and the most shifted of them is the one given. ", "In our tests on a few gas molecules, the frozen core of this PAW file for Si made Si 2p shifts about 10% larger than all-electron ΔSCF's in PySCF with bonds to F or Cl, and about 20% with bonds to O."], "lines": [{"line": "In 3d", "atom": "In1", "which": "the defect's own In", "neighbours_in_r²SCAN": "6 Si at 2.88 Å", "against": "the line of In_Si(-1) in the same crystal", "note": "With the hole the lowest empty level lies only 0.19 eV in r²SCAN above the highest filled one, at this k-point, and the far atoms feel only part of the charge that they do of a hole in the perfect crystal (58% in r²SCAN and 74% in HSE06). So some charge may have fallen towards that hole, or another final state may lie close by, and this shift is less sure.", "shift_eV": {"r²SCAN": 1.37, "HSE06": 1.49}, "no_value": {"PBEsol": "With the core hole, the far atoms feel about half of the usual charge or less, by a rough test of ours. So unless a filled defect level is only polarised, the valence band may have given the defect much of an electron, leaving a hole spread over the cell, whose energy this cell can't give."}, "agreement_between_methods": "The two methods agree on the sign. They span 0.12 eV, or 8% of their mean size.", "parts_in_r²SCAN_eV": {"initial_state": 1.44, "screening": -0.07}, "alignment_and_images_included_in_r²SCAN_eV": 0.34, "reference_sites_in_r²SCAN": [{"neighbours": "4 Si at 2.52 Å"}]}, {"line": "Si 2p", "atom": "Si2", "which": "the Si whose bonds the defect changes most, or one of several such, which is on or near a site of its own, 2.3 Å from the nearest part of the defect", "neighbours_in_r²SCAN": "3 Si at 2.35 to 2.39 Å and 1 In at 2.88 Å", "against": "the line of Si in the perfect crystal", "no_value": {"r²SCAN": "With the core hole, the far atoms feel about half of the usual charge or less, by a rough test of ours. So unless a filled defect level is only polarised, the valence band may have given the defect much of an electron, leaving a hole spread over the cell, whose energy this cell can't give."}}], "structure_in_r²SCAN": {"shape": "One In lies between the sites, with 6 Si at 2.88 Å. A 4-fold site of Si is empty, 1.18 Å from the In. A 4-fold site of Si is empty, 1.18 Å from the In. The two empty sites are 2.36 Å apart.", "largest_force_eV_per_Å": 0.02, "triplet_above_the_closed_shell_at_this_structure_and_k_point_eV": 0.42, "nearest_and_most_shifted_atoms": {"columns": "atom, x, y and z (Å from the defect's middle), and initial-state shift (eV; In 3d and Si 2p) from its own site in the perfect crystal, or for one of the defect's own atoms from its reference", "rows": ["In1 0.000 0.000 0.000 +1.44", "Si2 1.966 1.966 -0.745 +0.58", "Si3 -1.966 -1.966 0.746 +0.58", "Si4 -0.738 1.975 1.968 +0.47", "Si5 -1.975 0.739 -1.967 +0.48", "Si6 1.975 -0.739 1.968 +0.48", "Si7 0.740 -1.975 -1.968 +0.47", "Si8 3.330 3.330 0.662 +0.31", "Si9 -3.330 -3.330 -0.661 +0.31", "Si10 0.664 3.334 3.333 +0.30", "Si11 -3.334 -0.664 -3.332 +0.30", "Si12 3.334 0.664 3.333 +0.30", "Si13 -0.663 -3.334 -3.332 +0.30", "Si14 -2.057 0.678 3.415 +0.17", "Si15 -0.677 2.058 -3.414 +0.17", "Si16 0.678 -2.057 3.415 +0.17"]}, "references": {"In_Si(-1)": "One In lies on a 4-fold site of Si, with 4 Si at 2.52 Å."}, "primitive_cell_Å": ["0.0000 2.7221 -2.7221", "-2.7221 -2.7221 0.0000", "0.0000 2.7221 2.7221"], "supercell_matrix": [[-3, -6, -3], [-3, 0, 3], [-3, 0, -3]], "nearest_image_Å": 16.3}, "run_times": ["r²SCAN relaxation in VASP, with core levels and a triplet's single point, 2 runs (215 to 216 atoms): 529 to 1,654 s each on 16 vCPUs (AMD EPYC, Intel Xeon).", "r²SCAN relaxation of the perfect cell in VASP, with core levels and Bader charges (216 atoms): 466 s on 16 vCPUs (AMD EPYC).", "r²SCAN single point in VASP, and its Bader charges in critic2 (216 atoms): 447 s on 16 vCPUs (Intel Xeon).", "r²SCAN single points without a core hole and with each, in VASP, from a semilocal warm-up, 3 runs (215 to 216 atoms): 488 to 2,796 s each on 16 vCPUs (AMD EPYC, Intel Xeon).", "HSE06 single point without a core hole, in VASP, from a semilocal warm-up, 3 runs (215 to 216 atoms): 1,083 to 1,316 s each on 16 vCPUs (AMD EPYC).", "HSE06 single point with a core hole, in VASP, from a semilocal warm-up, 3 runs (215 to 216 atoms): 870 to 1,245 s each on 16 vCPUs (AMD EPYC, Intel Xeon).", "PBEsol single points without a core hole and with each, in VASP, from a semilocal warm-up, 3 runs (215 to 216 atoms): 297 to 792 s each on 16 vCPUs (AMD EPYC).", "PBEsol single point without a core hole, in VASP, from a semilocal warm-up (216 atoms): 156 s on 16 vCPUs (AMD EPYC)."]}